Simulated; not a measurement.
{"formula": "Hf2TiIr2In3", "space_group": "Amm2", "property": "surface energy and work function", "of": {"face": "(0 1 0)", "termination": "half a plane of TiIn, with In at 1.48 Å beneath it as cut"}, "method": {"name": "r²SCAN on a slab", "program": "dft", "known_error": "In our r²SCAN tests, work functions were 0.2 eV too low on average and up to 0.7 (37 faces of 16 crystals), and five elements' mean surface energies within 21% of measurement; compounds' are untested."}, "notes": ["The surface stress is rough: in our test on one face of a metal, it went from 0.8 to 1.9 N/m with the mesh and the thickness.", "The cut leaves half of one plane on each side, and a face that ends in a whole plane can have very different values.", "The slab is bare and stoichiometric. A learned potential (PET-OMat) chose its cut and starting positions, from which r²SCAN relaxed it. A reconstruction may have been missed, and no other thickness was tried.", "The values leave out spin–orbit coupling."], "structure": {"cell": {"a": 3.158, "b": 12.973, "c": 7.436}, "sites": [["Hf", "4d", 0, 0.2101, 0], ["Ti", "2a", 0, 0, 0.37], ["Ir", "4e", 0.5, 0.1625, 0.2933], ["In", "2b", 0.5, 0, 0.0274], ["In", "4e", 0.5, 0.1139, 0.673]], "relaxed_in": "r²SCAN", "starting_structure": "a calculated one from the Open Quantum Materials Database", "slab": {"atoms": 32, "thickness_A": 13.0, "surface_cell": {"a": 3.16, "b": 14.87, "gamma": 90.0}}}, "values": {"surface_energy_J_per_m2": 1.52, "work_function_eV": 4.3, "tensile_surface_stress_averaged_over_directions_N_per_m": 1.4, "outer_atoms_move_out_from_slab_middle_A": {"Ti": -0.53, "In": 0.07}}, "ground_state": {"method": "r²SCAN", "program": "dft", "energy_above_hull_meV_per_atom": 14, "magnetic_order": "none"}, "notes_on_the_results": {"notes": ["The cut breaks 8.5 Hf–In (3.16 Å), 8.5 In–In (2.95 to 3.02 Å), 8.5 Ti–In (3.12 Å), 8.5 Ti–Ir (2.69 Å) and 4.3 Ir–In (2.89 Å) bonds per nm², for the two new faces together.", "Another cut of this face gives 1.52 J/m², as the mean of its two sides."]}, "run_times": {"this_property": ["The learned potential PET-OMat, first guess at the structure, which DFT may not use (8 atoms): 11 s on 4 vCPUs (AMD EPYC).", "The learned potential PET-OMat, screening and relaxations of candidate slabs, 3 runs (at most 112 atoms): from 37 s (1 face) to 2.9 min (12 faces) on 16 vCPUs, summing to 4.3 min.", "r²SCAN relaxation in a fixed cell, 6 runs (cell with vacuum): from 27 s (16 atoms, 60 k-points, 5 steps) to 2.5 min (48 atoms, 24 k-points, 5 steps) on 16 vCPUs (AMD EPYC), summing to 7.0 min.", "r²SCAN single point, 12 runs: from 23 s (16 atoms, 144 k-points, cell with vacuum) to 6.0 min (48 atoms, 54 k-points, cell with vacuum) on 16 vCPUs, summing to 14 min.", "Together these used 6.8 vCPU-hours.", "These runs were for 6 cuts of its faces together."]}}